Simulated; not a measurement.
{"formula": "K2AlF5", "space_group": "P4/mmm", "property": "Seebeck coefficient against doping and temperature", "of": {"carriers": "holes"}, "method": {"name": "Boltzmann equation at a constant relaxation time, on HSE06's bands with spin–orbit coupling, as our own script fitted them to its levels and r²SCAN's", "program": "The DFT code and BoltzTraP2 26.3.1", "known_error": "In our only tests with gaps over 1 eV in r²SCAN, on three oxides and TiCoSb, whose gaps reach 2.2 eV, it fell short of all 14 measured coefficients, typically by a third."}, "notes": ["BoltzTraP2 interpolated the bands from 74 k-points that symmetry leaves distinct, and misses further points near the edges by about 1 meV.", "Each mass is that of one parabolic band with as many holes and the same conductivity or Seebeck coefficient.", "While one sign of carrier conducts, the coefficient depends on how the relaxation time changes with energy, and not on its length. The second set of values has scattering in proportion to the density of states, which in doped crystals missed measurements by more, nearly always falling short, and sometimes had the wrong sign.", "Doping only moves the Fermi level in the static crystal's bands, which is crude at 10²¹ per cm³. Phonon drag and polarons are left out, and whether the crystal can be so doped or so heated isn't calculated.", "The remaining notes are on the crystal's structure and ground state.", "A real form can lie above another if it is made at high pressure or temperature. DFT can also misrank two forms, as r²SCAN puts rutile above anatase, and hcp Co above bcc.", "The gap of a halide in r²SCAN is typically 25 to 35% too narrow, by our tests."], "caution": "Some of these results are doubtful; see the notes after them.", "values": {"net_doping_per_cm3": [1e+18, 1e+19, 1e+20, 1e+21], "seebeck_coefficient_microvolt_per_K": {"300 K": [762, 564, 366, 176], "600 K": [816, 618, 419, 220], "900 K": [835, 637, 438, 238]}, "seebeck_coefficient_with_scattering_by_density_of_states_microvolt_per_K": {"300 K": [696, 498, 302, 126], "600 K": [795, 596, 399, 207], "900 K": [833, 634, 436, 239]}, "seebeck_coefficient_by_axis_microvolt_per_K": {"a": {"300 K": [762, 564, 367, 176], "600 K": [814, 616, 417, 218], "900 K": [831, 632, 434, 233]}, "c": {"300 K": [741, 543, 349, 202], "600 K": [882, 686, 489, 298], "900 K": [954, 759, 561, 366]}}, "conductivity_over_relaxation_time_1e18_per_ohm_m_s": {"300 K": [0.0036, 0.036, 0.36, 3.2], "600 K": [0.0023, 0.023, 0.23, 2.1], "900 K": [0.0017, 0.017, 0.17, 1.6]}, "conductivity_over_relaxation_time_by_axis_1e18_per_ohm_m_s": {"a": {"300 K": [0.0053, 0.053, 0.52, 4.7], "600 K": [0.0034, 0.034, 0.33, 3.1], "900 K": [0.0024, 0.024, 0.24, 2.3]}, "c": {"300 K": [0.00019, 0.0019, 0.018, 0.13], "600 K": [0.00016, 0.0016, 0.016, 0.15], "900 K": [0.00018, 0.0018, 0.018, 0.18]}}, "fermi_level_below_the_valence_band_top_eV": {"300 K": [-0.17, -0.11, -0.05, 0.02], "600 K": [-0.4, -0.28, -0.16, -0.04], "900 K": [-0.64, -0.46, -0.28, -0.1]}, "conductivity_mass_in_electron_masses": {"300 K": [7.8, 7.8, 7.9, 8.9], "600 K": [12, 12, 12, 13], "900 K": [17, 17, 17, 18]}, "seebeck_mass_in_electron_masses": {"300 K": [8.0, 8.0, 8.0, 7.8], "600 K": [6.1, 6.1, 6.0, 5.7], "900 K": [4.7, 4.7, 4.7, 4.4]}, "highest_power_factor_over_relaxation_time_1e10_W_per_m_K2_s": {"300 K": 9.9, "600 K": 10, "900 K": 9.0}, "doping_at_that_power_factor_per_cm3": {"300 K": 1e+21, "600 K": 1e+21, "900 K": 1e+21}, "seebeck_coefficient_at_that_power_factor_microvolt_per_K": {"300 K": 176, "600 K": 220, "900 K": 238}, "gap_of_these_bands_eV": 8.66}, "structure": {"cell": {"a": 5.901, "c": 3.69}, "sites": [["K", "2e", 0, 0.5, 0.5], ["Al", "1a", 0, 0, 0], ["F", "1b", 0, 0, 0.5], ["F", "4j", 0.2142, 0.2142, 0]], "relaxed_in": "r²SCAN", "starting_structure": "a measured one from the Crystallography Open Database"}, "ground_state": {"method": "r²SCAN", "program": "dft", "energy_above_hull_meV_per_atom": 10, "magnetic_order": "none"}, "notes_on_the_results": {"notes": ["The holes are so heavy that they may hop rather than move in bands, which the calculation assumes.", "The bands are r²SCAN's, corrected by a fit to HSE06's own levels at 59 k-points. Near the edges the fit misses a point that is left out of it by about 1 meV, on average.", "The bands have a gap of 8.66 eV, against a gap of 7.44 eV in r²SCAN with spin–orbit coupling.", "Within 0.3 eV of their top, the valence bands have maxima at Z (one valley). Valleys with a barrier of under 15 meV between them count as one.", "The values without an axis are for grains of all orientations side by side. It can conduct under 5% as well along c as it does at best, so the coefficient there is of little use.", "The highest power factor is sought among the dopings of 10¹⁷ to 10²¹ per cm³ that give the coefficient the carriers' own sign, and leave the Fermi level within 0.5 eV of the gap. At 300, 600 and 900 K it is still rising at one of those limits.", "The remaining notes are on the crystal's structure and ground state.", "The crystal lies 10 meV per atom above another structure of this formula, one built by analogy with a form of K₂FeF₅, in space group Pnma."]}, "run_times": {"this_property": ["r²SCAN+SOC single point with band energies, 2 runs (8 atoms, 72 k-points): 7 s (bands at 42 k-points) and 9 s (bands at 52 k-points) on 16 vCPUs.", "r²SCAN+SOC single point with band energies, 2 runs (8 atoms, 72 k-points): 10 s (bands at 12 k-points) and 11 s (bands at 16 k-points) on 4 vCPUs (AMD EPYC).", "Gaussian-process model of a hybrid's correction to the bands, 3 runs: 1 s each on 4 vCPUs (AMD EPYC), summing to 3 s.", "HSE06+SOC single point with band energies, 2 runs (8 atoms, 54 k-points, light settings): 30 s (bands at 20 k-points) and 34 s (bands at 27 k-points) on 16 vCPUs (AMD EPYC).", "BoltzTraP2, band interpolation and Boltzmann transport (8 atoms, 9 bands, 74 irreducible k-points): 6 s on 4 vCPUs (AMD EPYC).", "BoltzTraP2, band interpolation and search for valleys (8 atoms, 9 bands, 74 irreducible k-points): 3 s on 4 vCPUs (AMD EPYC).", "Together these used 24 vCPU-minutes."]}}